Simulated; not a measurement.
{"formula": "Ba2SrIn2O6", "space_group": "I4/mmm", "property": "band gap", "method": {"name": "HSE06, without phonons or spin–orbit coupling, but for the values that name the coupling", "program": "dft", "known_error": "In our tests on 31 oxides and halides of Zn, Cd, Ga, In, Ge, Sn or Sb, HSE06's gap was nearly always narrower than the measured one, by 0.55 eV on average."}, "notes": ["Coordinates of k are in the reciprocal axes of the conventional cell."], "structure": {"cell": {"a": 4.164, "c": 21.046}, "sites": [["Ba", "4e", 0, 0, 0.1814], ["Sr", "2a", 0, 0, 0], ["In", "4e", 0, 0, 0.4033], ["O", "4e", 0, 0, 0.3038], ["O", "8g", 0, 0.5, 0.0775]], "relaxed_in": "r²SCAN", "starting_structure": "a calculated one, made by putting other elements into a structure from the Materials Project or the Crystallography Open Database and relaxing it with the learned potential PET-OMat"}, "values": {"band_gap_eV": 2.2, "gap_type": "indirect", "valence_top_at": "zone-boundary point k = (0.5, 0.5, 0.5)", "conduction_bottom_at": "Γ", "least_direct_gap_eV": 3.0, "least_direct_gap_at": "Γ", "band_gap_with_spin_orbit_eV": 2.2}, "ground_state": {"method": "r²SCAN", "program": "dft", "energy_above_hull_meV_per_atom": 0, "band_gap_eV": 1.45, "magnetic_order": "none"}, "notes_on_the_results": {"notes": ["Spin–orbit coupling doesn't change the gap in r²SCAN on this structure, and so is taken not to change HSE06's."]}, "run_times": {"this_property": ["HSE06 single point with band energies (11 atoms, 147 k-points, bands at 3 k-points): 35 s on 16 vCPUs (AMD EPYC).", "r²SCAN+SOC single point with band energies (11 atoms, 64 k-points, with a search for the band edges over many further k-points): 11 s on 16 vCPUs (AMD EPYC).", "Together these used 12 vCPU-minutes.", "Of these, the runs added for a study of the band edges with spin–orbit coupling (methods run: r²SCAN+SOC) used 2.9 vCPU-minutes.", "A calculation may also rest on runs that weren't added for it."]}}